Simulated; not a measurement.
{"formula": "FeCrO3", "space_group": "R-3", "property": "magnetic ordering temperature, exchange couplings and magnons", "method": {"name": "r²SCAN linear response, with a classical Monte Carlo", "program": "The DFT code and UppASD 6.0.2"}, "notes": ["The spins are turned slightly, with all the electrons free to relax, and the energy is mapped on E = −Σ J e·e over pairs of unit vectors, so a positive J favours parallel spins.", "In a ferrimagnet the Curie–Weiss temperature describes only the susceptibility far above the transition, and says little about the transition itself.", "The magnons are from linear spin-wave theory without anisotropy.", "The response leaves out the U with which the crystal was relaxed.", "The Curie–Weiss temperature is much rougher than an ordering temperature, and can have the wrong sign where couplings compete.", "A coupling's neighbours are the number of such pairs that an atom of its first site has, on average.", "The remaining notes are on the crystal's structure and ground state.", "In our tests on oxides, the gap in r²SCAN with a U missed measured ones by 0.5 eV on average, and was about as often too wide as too narrow.", "r²SCAN+U can choose the wrong magnetic order, or give one to a crystal that really has none."], "structure": {"cell": {"a": 5.028, "c": 13.619}, "sites": [["Fe", "6c", 0, 0, 0.1409], ["Cr", "6c", 0, 0, 0.3459], ["O", "18f", 0.0064, 0.3077, 0.2519]], "relaxed_in": "r²SCAN+U (U = 2.5 eV on Fe and 1 eV on Cr)", "starting_structure": "a calculated one from the Materials Project"}, "values": {"curie_temperature_K": 475, "mean_field_temperature_K": 603, "curie_weiss_temperature_K": -521, "model_keeps_the_order": true, "magnon_bandwidth_meV": 113, "spin_wave_stiffness_meV_Å2": 596, "exchange_stiffness_pJ_per_m": 9.6, "mean_spins_with_what_they_induce_μB": {"Fe": 4.73, "Cr": 2.73}, "chief_couplings": [{"pair": "Fe–Cr", "distance_Å": 2.79, "neighbours": 1, "spins": "opposed", "J_meV": -12.0}, {"pair": "Fe–Cr", "distance_Å": 3.39, "neighbours": 3, "spins": "opposed", "J_meV": -24.3}, {"pair": "Fe–Cr", "distance_Å": 3.58, "neighbours": 3, "spins": "opposed", "J_meV": -13.8}, {"pair": "Fe–Cr", "distance_Å": 3.8, "neighbours": 3, "spins": "opposed", "J_meV": -11.6}, {"pair": "Cr–Cr", "distance_Å": 2.92, "neighbours": 3, "spins": "parallel", "J_meV": -8.7}, {"pair": "Fe–Fe", "distance_Å": 2.99, "neighbours": 3, "spins": "parallel", "J_meV": 4.3}]}, "ground_state": {"method": "r²SCAN+U", "program": "dft", "energy_above_hull_meV_per_atom": 5, "magnetic_order": "ferrimagnetic"}, "notes_on_the_results": {"notes": ["In this calculation it is an insulator. The moment on O (0.17 μB) counts as induced, and not as a spin. Induced moments are by Hirshfeld's partitioning.", "All of one atom's couplings add up to: Fe +174, Cr +136 meV. In such a sum each counts as positive where it favours this order. The model fades them out between 7 and 14 Å, and each sum is of the faded ones, though the chief couplings are given whole. In the model, parallel spins lie 160 meV per spin above this order, with the structure held.", "In the model this order is stable against every small turn, so no spiral, canting or other order lies lower.", "The response is on a k-mesh of 343 points, with a smearing of 0.05 eV.", "With the same couplings, quantum spins that all had one S would have mean-field and Curie–Weiss temperatures (S + 1)/S times as large as these classical ones. But the model's moments differ in size, and if the real spins do too, no such factor holds.", "For Cr, Mn, Fe and Ni, r²SCAN's couplings are usually too strong (judging by Alaei et al., arXiv:2504.15764). Classical spins order too low, which partly hides that in the temperature."]}, "run_times": {"this_property": ["r²SCAN single point (10 atoms, 162 k-points, spin-polarised, light settings): 11 s on 4 vCPUs (AMD EPYC).", "r²SCAN single point with exchange couplings (10 atoms, 7×7×7 k-mesh, spin-polarised): 2.0 min on 16 vCPUs (Intel Xeon).", "UppASD, classical Heisenberg Monte Carlo temperature scan with the model's ground state and spin waves (4 spins and 958 couplings per cell, supercells of some thousands of spins): 3.6 min on 2 vCPUs (AMD EPYC).", "Together these used 39 vCPU-minutes."]}}